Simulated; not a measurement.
{"formula": "CdVCl4", "space_group": "C2/m", "property": "band gap", "method": {"name": "HSE06, without phonons or spin–orbit coupling", "program": "dft", "known_error": "In our tests on 44 magnetic insulators of 3d metals, HSE06 missed the measured gap, mostly an edge of absorption, by 0.7 eV on average, and was usually too wide."}, "notes": ["Whether the gap is direct is judged in the zone of the magnetic cell, which is 4 times as large as the crystal's primitive cell and folds its bands.", "Excitations within a partly filled d shell can absorb light far below this gap.", "The remaining notes are on the crystal's structure and ground state.", "r²SCAN+U+rVV10 can choose the wrong magnetic order, or give one to a crystal that really has none."], "structure": {"cell": {"a": 13.325, "b": 3.695, "c": 6.513, "beta": 119.75}, "sites": [["Cd", "2a", 0, 0, 0], ["V", "2d", 0, 0.5, 0.5], ["Cl", "4i", 0.1199, 0, 0.4676], ["Cl", "4i", 0.3778, 0, 0.0594]], "relaxed_in": "r²SCAN+U+rVV10 (U = 1 eV on V)", "starting_structure": "a calculated one from the Alexandria database"}, "values": {"band_gap_eV": 3.4, "gap_type": "indirect, but nearly direct", "least_direct_gap_eV": 3.41, "sizes_of_the_largest_moments_within_atomic_spheres_μB": {"V": 2.5}}, "ground_state": {"method": "r²SCAN+U+rVV10", "program": "dft", "energy_above_hull_meV_per_atom": 9, "band_gap_eV": 2.62, "magnetic_order": "antiferromagnetic"}, "run_times": {"this_property": ["HSE06 single point with band energies (24 atoms, 18 k-points, bands at 7 k-points, spin-polarised): 97 s on 32 vCPUs (Intel Xeon)."]}}